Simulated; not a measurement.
{"formula": "NaInSi2O6", "space_group": "C2/c", "property": "electric field gradients and quadrupole couplings", "method": {"name": "r²SCAN", "program": "dft", "known_error": "In our tests on 74 crystals, 83 quadrupole couplings of various elements lay typically 10% from the measured ones, and within 25% four times in five, though small ones can be far off."}, "notes": ["The gradients are for atoms at rest. Vzz is the tensor's principal value of largest size. A coupling is the size of eQVzz/h, for the isotope's tabulated quadrupole moment Q (Stone, IAEA, INDC(NDS)-0833, 2021). A site's number counts its element's sites in the structure's order.", "Spin–orbit coupling is left out, which can move the gradients at and beside In. In our tests it moved some heavy elements' by next to nothing, and Bi's in Bi₂Se₃ by over half.", "The remaining notes are on the crystal's structure and ground state.", "The gap in r²SCAN is typically 20 to 30% too narrow, by our tests."], "caution": "Some of these results are doubtful; see the notes after them.", "values": {"sites": {"Na": {"Vzz_1e21_V_per_m2": 1.46, "asymmetry": 0.84, "isotope": "23Na", "quadrupole_coupling_size_MHz": 3.67, "highest_NQR_line_MHz": 2.04}, "In": {"Vzz_1e21_V_per_m2": 2.09, "asymmetry": 0.32, "Vzz_axis": "along c", "isotope": "115In", "quadrupole_coupling_size_MHz": 39.1, "highest_NQR_line_MHz": 6.46}, "Si": {"Vzz_1e21_V_per_m2": -3.28, "asymmetry": 0.09}, "O1": {"Vzz_1e21_V_per_m2": -5.57, "asymmetry": 0.87, "isotope": "17O", "quadrupole_coupling_size_MHz": 3.45, "highest_NQR_line_MHz": 0.932}, "O2": {"Vzz_1e21_V_per_m2": 7.45, "asymmetry": 0.12, "isotope": "17O", "quadrupole_coupling_size_MHz": 4.61, "highest_NQR_line_MHz": 1.38}, "O3": {"Vzz_1e21_V_per_m2": 8.99, "asymmetry": 0.14, "isotope": "17O", "quadrupole_coupling_size_MHz": 5.56, "highest_NQR_line_MHz": 1.66}}}, "structure": {"cell": {"a": 9.934, "b": 9.136, "c": 5.382, "beta": 107.46}, "sites": [["Na", "4e", 0, 0.198, 0.25], ["In", "4e", 0, 0.605, 0.25], ["Si", "8f", 0.208, 0.0864, 0.7497], ["O", "8f", 0.1198, 0.4196, 0.1538], ["O", "8f", 0.1425, 0.2455, 0.6792], ["O", "8f", 0.1509, 0.011, 0.9783]], "relaxed_in": "r²SCAN", "starting_structure": "a calculated one from the Materials Project"}, "ground_state": {"method": "r²SCAN", "program": "dft", "energy_above_hull_meV_per_atom": 0, "magnetic_order": "none"}, "notes_on_the_results": {"notes": ["By Löwdin's projections, In's p orbital along the axis of Vzz holds 0.38 electrons, and the two across it 0.38 each on average. These counts move charge from anions to cations, so they compare only between sites with like neighbours, and to about 0.03 electron. In our tests an imbalance of under 0.2 electron followed the gradient poorly.", "Where the asymmetry is near 1, Vzz's sign and axis say little."]}, "run_times": {"this_property": ["r²SCAN single point with electric field gradients (20 atoms, 168 k-points): 7 s on 16 vCPUs (AMD EPYC).", "r²SCAN single point (20 atoms, 168 k-points): 9 s on 16 vCPUs (AMD EPYC).", "Together these used 4.3 vCPU-minutes."]}}